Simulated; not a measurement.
{"formula": "Ag3IrBr2F6", "space_group": "C2/m", "property": "relaxed structure and formation energy", "method": {"name": "r²SCAN", "program": "our DFT code", "known_error": "On oxides and halides in our tests, it missed measured formation enthalpies by 0.07 eV per atom and volumes by 1% on average. Its competing phases and elements may have used any of our builds. Put on one zero, their energies agreed within 0.13 meV per atom in nine of ten, but about one magnetic run in fifty ended in another state."}, "notes": ["A learned potential took the relaxation's first steps, and DFT finished it. No distortion of lower symmetry was looked for, except any that an order of spins or orbitals brings, so the crystal may be unstable against one.", "The values with spin–orbit coupling rest on a further run, with no atom moved and the spins started along c. All the others leave it out. In our tests on six compounds, our DFT code and VASP differed by 0.01 eV per atom on average in the coupling's effect on the formation energy.", "The hull is built from a list of measured and predicted phases of these elements, in the same method. Most of those were relaxed by a learned potential and then loosely by DFT, which in a few left the potential's cell as it was.", "In our tests the cohesive energies of 22 transition metals missed by 0.4 eV per atom on average, and a compound carries its elements' errors in proportion.", "A label such as Ag1 counts that element's sites, in the structure's order.", "The formation energy is relative to fcc Ag, fcc Ir, solid Br₂ and F₂ molecules.", "Our list of phases has no other structure of this formula, so none was compared.", "Its gap is called direct or indirect in the zone of the magnetic cell, which is twice as large as the crystal's primitive cell and folds its bands.", "The magnetic orders were compared without spin–orbit coupling, which is strong on Ir, and can change which is lowest.", "r²SCAN can choose the wrong magnetic order, or give one to a crystal that really has none."], "caution": "Some of these results are doubtful; see the notes after them.", "structure": {"cell": {"a": 13.439, "b": 6.741, "c": 4.721, "beta": 88.87}, "sites": [["Ag", "2a", 0, 0, 0], ["Ag", "4f", 0.25, 0.25, 0.5], ["Ir", "2d", 0, 0.5, 0.5], ["Br", "4i", 0.1883, 0, 0.1323], ["F", "4i", 0.3862, 0, 0.739], ["F", "8j", 0.0653, 0.2925, 0.7076]], "relaxed_in": "r²SCAN", "before_relaxation": {"source": "a calculated one from the Alexandria database", "space_group": "C2/m", "cell": {"a": 13.515, "b": 6.991, "c": 4.974, "beta": 92.52}, "sites": [["Ag", "2a", 0, 0, 0], ["Ag", "4f", 0.25, 0.25, 0.5], ["Ir", "2d", 0, 0.5, 0.5], ["Br", "4i", 0.1884, 0, 0.1478], ["F", "4i", 0.3829, 0, 0.7119], ["F", "8j", 0.0647, 0.3, 0.7139]]}}, "values": {"formation_energy_eV_per_atom": -1.24, "energy_above_hull_meV_per_atom": 0, "cohesive_energy_eV_per_atom": 3.21, "band_gap_eV": 0.06, "gap_is_direct": false, "least_direct_gap_eV": 0.13, "density_g_per_cm3": 6.13, "volume_Å3_per_atom": 17.82, "magnetic_order": "antiferromagnetic", "kind_of_order_is_decided_in_this_method": true, "net_moment_μB_per_formula_unit": 0.0, "formation_energy_with_spin_orbit_eV_per_atom": -1.253, "band_gap_with_spin_orbit_eV": 0.0, "dimensions_of_bonding": 3, "is_polar": false, "nearest_neighbours_Å": {"Ir–F": 1.88, "Ag–F": 2.55, "Ag–Br": 2.57}, "neighbours": {"Ag1": "4 F at 2.55 Å and 2 Br at 2.62 Å", "Ag2": "4 Br (2 at 2.57 and 2 at 3.51 Å), 4 F (2 at 2.67 and 2 at 2.75 Å) and 2 Ag at 3.37 Å", "Ir": "6 F (2 at 1.88 and 4 at 1.93 Å) [IrF₆ octahedron, angles 86 to 94°]", "Br": "5 Ag (2 at 2.57, 1 at 2.62 and 2 at 3.51 Å)", "F1": "1 Ir at 1.88 Å and 2 Ag at 2.75 Å", "F2": "1 Ir at 1.93 Å and 2 Ag at 2.55 and 2.67 Å"}, "shortest_distances_of_other_pairs_Å": {"Ag–Ir": 3.76}, "lowest_mixture_of_other_formulas": [{"formula": "AgIrF6", "space_group": "R-3", "share_of_atoms": 0.667, "formation_energy_eV_per_atom": -1.606, "structure_is_from": "OQMD"}, {"formula": "AgBr", "space_group": "Fm-3m", "share_of_atoms": 0.333, "formation_energy_eV_per_atom": -0.456, "structure_is_from": "the Materials Project"}], "energy_above_that_mixture_meV_per_atom": -17}, "notes_on_the_results": {"notes": ["Through its 2 Br and 4 F, Ag1 shares edges with 4 Ag, and corners with 4 Ag (Ag–Br–Ag 119°) and 4 Ir. Through its 4 Br and 4 F, Ag2 shares faces with 2 Ag, edges with 4 Ag and 2 Ir, and corners with 6 Ag. Through its 6 F, Ir shares edges with 4 Ag, and corners with 4 Ag.", "With spin–orbit coupling it has no gap, as the valence and conduction bands overlap by at least 0.09 eV.", "Without a U, the gap in r²SCAN of a compound with moments on an open d shell can be several times too narrow."]}, "run_times": {"relaxation_and_ground_state": ["The learned potential PET-MAD, first guess at the structure, which DFT may not use (12 atoms): 15 s on 4 vCPUs (AMD EPYC).", "Our DFT code, r²SCAN single point, 2 runs (12 atoms): 19 s (120 k-points, light settings) and 20 s (48 k-points, spin-polarised) on 4 vCPUs (Intel Xeon).", "Our DFT code, r²SCAN single point, 15 runs (spin-polarised, light settings): from 6 s (12 atoms, 120 k-points) to 54 s (24 atoms, 96 k-points) on 16 vCPUs, summing to 4.1 min.", "Our DFT code, r²SCAN relaxation, 3 runs (spin-polarised): from 22 s (12 atoms, 432 k-points, 2 steps) to 98 s (24 atoms, 216 k-points, 4 steps) on 16 vCPUs, summing to 3.4 min.", "Our DFT code, r²SCAN single point with band energies, 3 runs (24 atoms, spin-polarised): from 26 s (64 k-points, bands at 11 k-points) to 89 s (216 k-points, bands at 174 k-points) on 16 vCPUs, summing to 2.5 min.", "Our DFT code, r²SCAN+SOC single point with band energies (24 atoms, 64 k-points, bands at 11 k-points): 58 s on 16 vCPUs (AMD EPYC).", "Together these used 3.0 vCPU-hours."]}}